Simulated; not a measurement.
{"formula": "MnO", "space_group": "Fm-3m", "property": "the optical frequencies, with the atoms that move in each", "method": {"name": "lattice dynamics at Γ, starting from the crystal as relaxed in BEEF-vdW", "program": "VASP 6.6.1", "run_in": "BEEF-vdW", "as_run": ["VASP calculated the vibrations at Γ from displacements in BEEF-vdW, for the relaxed crystal, in its magnetic order and averaged over that order's domains."], "in_general": "The harmonic frequencies at the zone centre of the primitive cell are calculated in the ground state's own method and magnetic order, for a metal or an insulator. They leave out the longitudinal shift, anharmonicity and the rest of the zone, so they can't show that a crystal is stable. Against 15 or more crystals' measurements, r²SCAN's and HSE06's highest frequency was typically 2 or 3% off, more if soft. Our DFT code gives the force constants, or VASP the forces on displaced atoms, from which our own scripts take them. The scripts impose the crystal's symmetry and the acoustic sum rule, and find the modes."}, "notes": ["VASP calculated the vibrations at Γ from displacements in BEEF-vdW, for the relaxed crystal, in its magnetic order and averaged over that order's domains."], "structure": {"cell": {"a": 4.484}, "sites": [["Mn", "4a", 0, 0, 0], ["O", "4b", 0.5, 0.5, 0.5]], "relaxed_in": "BEEF-vdW", "starting_structure": "a measured one from the Crystallography Open Database"}, "values": {"lowest_optical_vibration_at_Γ_in_cm⁻¹": 178, "highest_vibration_at_Γ_without_the_longitudinal_shift_in_cm⁻¹": 178}, "notes_on_the_results": {"notes": ["Optical vibrations at Γ in cm⁻¹: 178 (×3). Its kinetic energy is 77% O and 23% Mn. In a polar crystal these are the transverse frequencies.", "Each element's frequency in cm⁻¹, if one of its atoms moved in every primitive cell, all in step, with the other atoms held, as a root mean square over sites and directions: Mn 84 and O 156. That leaves out the forces between an atom and its own copies, the nearest 3.2 Å away, so an atom that moved alone could be far faster. The root mean square of all the frequencies at Γ, with the three acoustic ones as zero, is 126 cm⁻¹."]}, "run_times": {"this_calculation": ["VASP, BEEF-vdW forces in one displaced cell for Γ phonons, 2 runs (4 atoms, 338 k-points, spin-polarised): 92 to 96 s each on 16 vCPUs (AMD EPYC)."]}}